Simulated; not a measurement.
{"formula": "Bi6Ti3TeO18", "space_group": "P1", "property": "point defect", "of": {"defect": "interstitial H"}, "method": {"name": "r²SCAN supercell at one k-point, searched from several starting structures in PBEsol, corrected for its size, and set against HSE06's band edges", "program": "VASP 6.6.1, with our DFT code for the band edges and the permittivity, and pydefect 0.10.1 for the correction", "known_error": "Hydrogen's levels were 0.07 eV from measured ones on average in eight semiconductors, though in wide gaps it came out deep where a shallow state is also seen; formation energies were 0.5 eV off for Schottky and Frenkel pairs, nearly all in halides, and a like calculation of neutral oxygen vacancies was 0.8 eV off."}, "notes": ["Charges from +1 to −1 were calculated, in a supercell of 112 atoms whose images lie 10.8 Å apart. There, at one mean-value k-point, away from Γ, VASP relaxed eleven defect structures with PBEsol, and then, with r²SCAN, the best at each charge that the defect held. A relaxation stops, often at its first step in the second functional, once it is predicted to gain under 4 meV more in the first or 8 meV in the second, and that gain is counted. One that runs out of steps may have up to 50 meV left. The size correction (after Kumagai and Oba) uses a static permittivity of 50 to 73 by axis.", "Only its likeliest places were calculated, so a lower one may have been missed. Only the nearest neighbours are listed, so longer bonds may be left out. In such a compound of Bi and Ti, HSE06's gap may be too wide as well as too narrow, and the levels' depths err with it. The edges' error also passes into the formation energies of charged states, and of those with a shallow or localised carrier."], "caution": "Some of these results are doubtful; see the notes after them.", "values": {"host_band_gap_eV": 3.75, "stable_charges": [1, -1], "further_charges_may_be_stable": true, "transition_levels": [{"charges": "+1/-1", "above_valence_band_eV": 2.8, "below_conduction_band_eV": 0.95}], "formation_energy_with_fermi_level_at_valence_band_top_eV": {"+1": -1.54, "-1": 4.06}, "formation_energy_with_fermi_level_in_mid_gap_eV": 0.33, "growth_for_these_energies": {"favours_the_defect": "most", "chemical_potentials_from_elements_at_0_K_eV": {"H": -0.87}, "in_equilibrium_with": ["solid Bi₄Ti₃O₁₂ from the Materials Project", "solid H₂O from the Materials Project", "solid Bi₂O₂(TeO₃) from the Materials Project"]}}, "structure": {"cell": {"a": 5.355, "b": 5.39, "c": 13.001, "alpha": 90.06, "beta": 101.88, "gamma": 90.17}, "sites": [["Bi", "1a", 0, 0, 0], ["Bi", "1a", 0.069, 0.4882, 0.2043], ["Bi", "1a", 0.2771, 0.4822, 0.6084], ["Bi", "1a", 0.4698, 0.5054, 0.0008], ["Bi", "1a", 0.6044, -0.0001, 0.2019], ["Bi", "1a", 0.7654, 0.0079, 0.6141], ["Ti", "1a", 0.1909, 0.0474, 0.4177], ["Ti", "1a", 0.3586, 0.0377, 0.7761], ["Ti", "1a", 0.8703, 0.5439, 0.7802], ["Te", "1a", 0.6909, 0.5577, 0.4242], ["O", "1a", 0.0495, 0.0741, 0.2794], ["O", "1a", 0.0679, 0.281, 0.7287], ["O", "1a", 0.1135, 0.7778, 0.7322], ["O", "1a", 0.2752, 0.2644, 0.098], ["O", "1a", 0.287, 0.7645, 0.0971], ["O", "1a", 0.3372, 0.0809, 0.5824], ["O", "1a", 0.3895, 0.3635, 0.4119], ["O", "1a", 0.3886, 0.0427, 0.9122], ["O", "1a", 0.4837, 0.8557, 0.4077], ["O", "1a", 0.5686, 0.3401, 0.7514], ["O", "1a", 0.6441, 0.84, 0.7543], ["O", "1a", 0.6802, 0.5479, 0.2782], ["O", "1a", 0.6973, 0.5858, 0.5755], ["O", "1a", 0.7744, 0.2676, 0.0978], ["O", "1a", 0.7858, 0.7655, 0.0991], ["O", "1a", 0.9228, 0.287, 0.4628], ["O", "1a", 0.9734, 0.5407, 0.9157], ["O", "1a", 0.9861, 0.7785, 0.452]], "relaxed_in": "r²SCAN", "starting_structure": "a guess, made by putting other elements into another crystal's structure, and relaxing or resizing it with learned potentials"}, "ground_state": {"method": "r²SCAN", "program": "our DFT code", "energy_above_hull_meV_per_atom": 0, "magnetic_order": "none"}, "notes_on_the_results": {"notes": ["Aligned by the mean electrostatic potential, HSE06's valence-band top lies 0.53 eV below r²SCAN's, and its conduction-band bottom 0.39 eV above r²SCAN's, whose gap is 2.83 eV with the supercell's settings. These values leave out spin–orbit coupling, which narrows the ground state's gap by 0.03 eV. Unless it is said below, a deep level stays put while those edges move, so its depth changes by that edge's shift.", "The level (+1/−1) is where those two charges cross, but the charge 0 may be stable between them, since the search for a trapped electron found only one that has at most a quarter of its orbital on any one atom, and whose depth this method can't give. Such a carrier can still be a small polaron that one atom shares with its neighbours. By r²SCAN or r²SCAN+rVV10, with the self-interaction taken out, most that we examined had over two thirds of their orbital on seven atoms. The charge of −1 may not be stable at all, since the state at a charge of 0 may lie lower.", "At a charge of +1, it has 1 O at 1.02 Å. At a charge of −1, it has 2 O at 1.14 to 1.28 Å, and one O atom has moved 0.7 Å towards it.", "From H₂ gas at 1000 K and 1 bar, whatever else that would form, H⁺ costs −1.70 eV with the Fermi level at the valence-band top.", "In r²SCAN the lowest state at a charge of −1 came from the proton's own structure, and lies 1.29 eV below the best from the other starting structures.", "These further numbers aren't settled. A state at a charge of 0 isn't counted, since a carrier might trap itself more deeply. If it is counted, then by r²SCAN's own states, at +1, 0 and −1, the metastable (+1/0) lies 0.04 eV below the conduction-band bottom. A carrier in a wide orbital is counted from its band edge there, and moves with it from r²SCAN to HSE06. The energy of an electron in a wide orbital depends on the cell. At its one k-point, the perfect crystal's lowest empty level lies 0.16 eV above the conduction-band bottom. At a charge of 0 the search for a trapped electron found one that is bound by 0.69 eV, but only 24% of it lies on its leading atom. The distortion that traps the electron costs 1.28 eV, so that its light would peak at 1.78 eV.", "H₂ and O₂ are taken as no richer than at 1000 K and 1 bar, and all else is at 0 K. Steam and hydrogen's other gaseous compounds are counted only as solids at 0 K, so in a crystal that hydrogen reduces easily the true formation energy is higher. With the Fermi level less than 1.54 eV above the valence-band top its energy is below zero, so it would form until it had pushed the Fermi level back.", "The remaining notes are on the crystal's structure and ground state.", "Without spin–orbit coupling, a wide gap in r²SCAN of an oxide of Bi is typically within about 10% of the measured edge of absorption."]}, "run_times": {"this_property": ["Our DFT code, r²SCAN single point (28 atoms, 30 k-points): 14 s on 16 vCPUs (AMD EPYC).", "Our DFT code, HSE06 single point with band energies (28 atoms, 30 k-points, bands at 5 k-points): 8.2 min on 16 vCPUs (AMD EPYC).", "Our DFT code, r²SCAN single point with band energies (28 atoms, 60 k-points, bands at 4 k-points): 24 s on 16 vCPUs (AMD EPYC).", "Our DFT code, r²SCAN DFPT Γ-point phonons, permittivity and Born charges with their ground state (28 atoms, 40 k-points, further k-points of its own for the field's response): 3.9 min on 16 vCPUs (AMD EPYC).", "Our DFT code, r²SCAN DFPT Γ-point phonons with their ground state (28 atoms, 168 k-points): 23 min on 16 vCPUs (AMD EPYC).", "pydefect, finite-size charge corrections, 19 runs: 2 to 4 s each on 4 vCPUs, summing to 57 s.", "Its runs, timed or not, include those on the perfect crystal, and any on an element, but not those behind its hull of competing phases."]}}